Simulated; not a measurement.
{"series": "Permittivity and gap: perovskite SrMO₃ with 1 Zn for M and 1 O vacancy in 8 formula units, in the lowest arrangement found, stress-free", "what_changes": "M", "about": "These values are gathered from the members' own records, and the series may have further members that aren't given here. A pair of members is compared in the methods that have both. The methods disagree on it if two put it in opposite orders, each by more than any stated margin, and it's otherwise too close to tell if one is within that margin. Signs are counted likewise. A percentage is null where the mean size is within the margin. Agreement between methods doesn't show that they're right.", "quantities": [{"quantity": "1000 over the mean static permittivity", "methods_and_checks": [{"for": ["Hf", "Zr"], "about": "DFT in VASP at 0 K, in small ordered cells, from structures that the learned potential PET-MAD proposed. Each functional has its own relaxations. A ferroelectric cell's permittivity is that of one frozen domain. So a dopant or strain that makes it more polar can lower it here, and yet raise it at room temperature, by bringing the Curie point nearer. No such permittivity has a check against measurements. Of the checks against measurements that bear on such cells, r²SCAN+rVV10 passed 2 and missed 1, as the members' records say. It missed the check of changes with doping and alloying. A doped cell is one arrangement in one shape of cell, either of which can decide the sign of a change."}, {"for": ["Ti"], "about": "DFT in VASP at 0 K, in small ordered cells, from structures that the learned potential PET-MAD proposed. Each functional has its own relaxations. A ferroelectric cell's permittivity is that of one frozen domain. So a dopant or strain that makes it more polar can lower it here, and yet raise it at room temperature, by bringing the Curie point nearer. No such permittivity has a check against measurements. Of the checks against measurements that bear on such cells, r²SCAN+rVV10 passed 2 and missed 3, as the members' records say. It missed the check of changes with doping and alloying. A doped cell is one arrangement in one shape of cell, either of which can decide the sign of a change. Undoped SrTiO₃ is slightly ferroelectric here in r²SCAN+rVV10 and PBEsol, but not in the LDA, so a change that undoes this can raise its permittivity. The real crystal isn't polar even when cold, because of its ions' quantum motion, which is left out here."}], "agreement": {"margin": 0.5, "all methods": {"on_each_pair's_order": {"agree": 3, "disagree": 0}}}}, {"quantity": "the permittivity between fields of ±1 MV/cm along the most polarisable axis", "methods_and_checks": [{"for": ["Hf", "Zr"], "about": "DFT in VASP at 0 K, in small ordered cells, from structures that the learned potential PET-MAD proposed. Each functional has its own relaxations. For such cells it has no check against measurements. A doped cell is one arrangement in one shape of cell, either of which can decide the sign of a change."}, {"for": ["Ti"], "about": "DFT in VASP at 0 K, in small ordered cells, from structures that the learned potential PET-MAD proposed. Each functional has its own relaxations. Of the checks against measurements that bear on such cells, r²SCAN+rVV10 passed none and missed 1, as the members' records say. A doped cell is one arrangement in one shape of cell, either of which can decide the sign of a change."}], "agreement": {"margin": 3.4, "all methods": {"on_each_pair's_order": {"agree": 3, "disagree": 0}}}}, {"quantity": "the gap, in eV", "methods_and_checks": ["DFT in VASP at 0 K, in small ordered cells, from structures that the learned potential PET-MAD proposed. Each functional has its own relaxations, but for the hybrids and any G₀W₀, which are on the r²SCAN+rVV10 structures. Of the checks against measurements that bear on such cells, HSE06 passed 1 and missed none, as the members' records say. A doped cell is one arrangement in one shape of cell, either of which can decide the sign of a change."], "agreement": {"margin": 0.02, "all methods": {"on_each_pair's_order": {"agree": 2, "disagree": 0, "too_close_to_tell": 1}}}}]}